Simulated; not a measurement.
{"series": "Hf0.5Zr0.5O2 with 2 La on cation sites and 1 anion vacancy, in a cell of 32 formula units, as a (111) film", "what_changes": "the strain", "about": "These values are gathered from the members' own records, and the series may have further members that aren't given here. A pair of members is compared in the methods that have both. The methods disagree on it if two put it in opposite orders, each by more than any stated margin, and it's otherwise too close to tell if one is within that margin. Signs are counted likewise. A percentage is null where the mean size is within the margin. Agreement between methods doesn't show that they're right.", "quantities": [{"quantity": "the monoclinic (P2₁/c) phase's energy over that of the polar phase in the film's named orientation, in meV per formula unit"}, {"quantity": "the tetragonal (P4₂/nmc) phase's energy over that of the polar phase in the film's named orientation, in meV per formula unit"}, {"quantity": "the best-oriented polar phase's energy over that of the polar phase in the film's named orientation, in meV per formula unit"}, {"quantity": "the polar phase's gap, in eV", "methods_and_checks": ["DFT, from structures that the learned potential PET-MAD proposed. Each semilocal functional has its own relaxations, and any other method is a single point on those of r²SCAN+rVV10. A film is a bulk cell, strained from its own composition's stress-free polar phase. The gap counts a defect's level. The nearest checks against measurements follow. The HSE06 gap, against a film of Hf0.5Zr0.5O2: 6% too high on 1 value (mark 10%). This met our marks."], "agreement": {"margin": 0.03, "all methods": {"on_each_pair's_order": {"agree": 5, "disagree": 0, "too_close_to_tell": 16}}, "r²SCAN against r²SCAN+rVV10": {"on_each_pair's_order": {"agree": 10, "disagree": 0, "too_close_to_tell": 11}, "mean_difference": 0.0586, "mean_absolute_difference_as_percent_of_the_mean_size": 1.5}, "PBEsol against r²SCAN+rVV10": {"on_each_pair's_order": {"agree": 10, "disagree": 0, "too_close_to_tell": 11}, "mean_difference": -0.446}, "LDA against r²SCAN+rVV10": {"on_each_pair's_order": {"agree": 9, "disagree": 0, "too_close_to_tell": 12}, "mean_difference": -0.493, "mean_absolute_difference_as_percent_of_the_mean_size": 12.3}, "HSE06 against r²SCAN+rVV10": {"on_each_pair's_order": {"agree": 13, "disagree": 0, "too_close_to_tell": 8}, "mean_difference": 1.07, "mean_absolute_difference_as_percent_of_the_mean_size": 26.9}}}, {"quantity": "the barrier to uniform reversal by the tetragonal structure, in meV per formula unit"}, {"quantity": "the barrier to uniform reversal across the cation planes, in meV per formula unit"}, {"quantity": "the barrier on the lowest free path found, in meV per formula unit"}, {"quantity": "the polarisation that reverses by the tetragonal structure, in μC/cm²", "methods_and_checks": ["DFT, from structures that the learned potential PET-MAD proposed. Each semilocal functional has its own relaxations, and any other method is a single point on those of r²SCAN+rVV10. A film is a bulk cell, strained from its own composition's stress-free polar phase. The nearest checks against measurements follow, for r²SCAN+rVV10. The polarisation by the tetragonal route, against spontaneous ones inferred from Y-doped HfO2 films: 12% off on 3 values (mark 20%). This met our marks. That polarisation, against √3 times the remanent one of (111) HfO2 films with Ce, Y or Zr: 2.1 times as large on 5 values (mark 20%); the changes are 46% off; 2 of 2 go the right way. This missed our marks. A remanent value counts only the part of a film that is polar and switches."], "agreement": {"margin": 0.3, "all methods": {"on_each_pair's_order": {"agree": 8, "disagree": 0, "too_close_to_tell": 2}}, "r²SCAN against r²SCAN+rVV10": {"on_each_pair's_order": {"agree": 9, "disagree": 0, "too_close_to_tell": 1}, "mean_difference": -2.2, "mean_absolute_difference_as_percent_of_the_mean_size": 4.7}, "PBEsol against r²SCAN+rVV10": {"on_each_pair's_order": {"agree": 8, "disagree": 0, "too_close_to_tell": 2}, "mean_difference": 0.1, "mean_absolute_difference_as_percent_of_the_mean_size": 1.1}, "LDA against r²SCAN+rVV10": {"on_each_pair's_order": {"agree": 9, "disagree": 0, "too_close_to_tell": 1}, "mean_difference": 2.06, "mean_absolute_difference_as_percent_of_the_mean_size": 4.4}}}, {"quantity": "the polarisation that reverses across the cation planes, in μC/cm²", "methods_and_checks": ["DFT, from structures that the learned potential PET-MAD proposed. Each semilocal functional has its own relaxations, and any other method is a single point on those of r²SCAN+rVV10. A film is a bulk cell, strained from its own composition's stress-free polar phase. The nearest checks against measurements follow, for r²SCAN+rVV10. The polarisation by the tetragonal route, against spontaneous ones inferred from Y-doped HfO2 films: 12% off on 3 values (mark 20%). This met our marks. That polarisation, against √3 times the remanent one of (111) HfO2 films with Ce, Y or Zr: 2.1 times as large on 5 values (mark 20%); the changes are 46% off; 2 of 2 go the right way. This missed our marks. A remanent value counts only the part of a film that is polar and switches."], "agreement": {"margin": 0.3, "all methods": {"on_each_pair's_order": {"agree": 19, "disagree": 0, "too_close_to_tell": 2}}, "r²SCAN against r²SCAN+rVV10": {"on_each_pair's_order": {"agree": 20, "disagree": 0, "too_close_to_tell": 1}, "mean_difference": 2.44, "mean_absolute_difference_as_percent_of_the_mean_size": 3.7}, "PBEsol against r²SCAN+rVV10": {"on_each_pair's_order": {"agree": 20, "disagree": 0, "too_close_to_tell": 1}, "mean_difference": 0.757, "mean_absolute_difference_as_percent_of_the_mean_size": 1.1}, "LDA against r²SCAN+rVV10": {"on_each_pair's_order": {"agree": 20, "disagree": 0, "too_close_to_tell": 1}, "mean_difference": 0.229, "mean_absolute_difference_as_percent_of_the_mean_size": 0.5}}}]}